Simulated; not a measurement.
{"formula": "Hf4MnIn3", "space_group": "P4/mmm", "property": "plasma frequency and Fermi velocity", "method": {"name": "r²SCAN", "program": "The DFT code and BoltzTraP2 26.3.1", "known_error": "In our tests on 28 metals, its plasma frequencies missed the measured ones by 13% in the median and were mostly too high, most of all in the magnets Fe and FeSn, at 1.7 and 2.6 times the measured."}, "notes": ["BoltzTraP2 interpolated the bands from 330 irreducible k-points. The sums over the Fermi surface are at 300 K, without spin–orbit coupling. The plasma frequency is Drude's, unscreened. All electrons are taken to have one mean free path λ, which isn't calculated. Correlations that make electrons heavier are left out.", "These are the figures of the magnetic order that is given, and can change much with that order.", "The remaining notes are on the crystal's structure and ground state.", "r²SCAN can give a metal moments that are too large, or that the real one lacks, and can choose the wrong order."], "caution": "The crystal's structure or ground state is in some doubt; see the notes after the results.", "structure": {"cell": {"a": 3.086, "c": 17.331}, "sites": [["Hf", "2g", 0, 0, 0.1088], ["Hf", "2g", 0, 0, 0.3721], ["Mn", "1c", 0.5, 0.5, 0], ["In", "1d", 0.5, 0.5, 0.5], ["In", "2h", 0.5, 0.5, 0.2426]], "relaxed_in": "r²SCAN", "starting_structure": "a calculated one from the Alexandria database"}, "values": {"plasma_frequency_eV": 4.18, "rms_fermi_velocity_1e5_m_per_s": 5.12, "resistivity_times_mean_free_path_1e-16_ohm_m2": 15.9, "lowest_plasma_frequency_eV": 2.54, "highest_plasma_frequency_eV": 4.79, "resistivity_times_mean_free_path_along_best_axis_1e-16_ohm_m2": 12.3, "resistivity_times_mean_free_path_along_worst_axis_1e-16_ohm_m2": 37.7, "spin_polarisation_of_current_percent": 19}, "ground_state": {"method": "r²SCAN", "program": "dft", "energy_above_hull_meV_per_atom": 32, "magnetic_order": "ferromagnetic", "kind_of_order_is_decided_in_this_method": false}, "notes_on_the_results": {"notes": ["The plasma frequency is 4.79 eV in the ab plane and 2.54 along c, with a root mean square of 4.18.", "The resistivity times λ is 12.3 × 10⁻¹⁶ Ω m² in the ab plane and 37.7 along c, with a harmonic mean of 15.9.", "The mean plasma frequency is 3.23 eV for the majority spin and 2.65 eV for the minority spin, which add in squares. In these sums the two spins have 0.27 and 0.25 states per eV and atom, with root-mean-square velocities of 5.50 and 4.68 × 10⁵ m/s. With one relaxation time, the current's spin polarisation is 19%, in favour of the majority spin.", "The remaining notes are on the crystal's structure and ground state.", "The magnetic order is undecided, since the lowest states are too close to rank with confidence."]}, "run_times": {"this_property": ["r²SCAN single point with band energies, 5 runs (8 atoms, 484 k-points, spin-polarised): from 13 s (bands at 144 k-points) to 37 s (bands at 320 k-points) on 16 vCPUs (AMD EPYC), summing to 2.2 min.", "BoltzTraP2, band interpolation and Boltzmann transport, 3 runs (8 atoms): from 8 s (13 bands, 63 irreducible k-points) to 10 s (14 bands, 144 irreducible k-points) on 4 vCPUs (AMD EPYC), summing to 27 s.", "Together these used 38 vCPU-minutes."]}}